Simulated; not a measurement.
{"material": "Ag(111) on Ta₂C(01−11) (anti-CdI₂ structure)", "family": "metal films on conducting carbides and nitrides", "design": {"metal": "Ag(111)", "substrate": "Ta2C(01-11)"}, "interface": "Ag(111) on Ta₂C(01−11) (anti-CdI₂ structure)", "metal_structure": "fcc", "model": "A clean film on a clean face, at 0 K. It is strained to a common cell with at least six of its atoms to a layer, and never to a smaller one or a multiple of that, even where the two lattices match, so it usually meets the face at many different sites. The work of adhesion is the work to part them, or twice the metal's surface energy if that is less. The contact angle follows from it by the Young–Dupré equation.", "method": "r²SCAN+rVV10 with PAW at 450 eV, in the DFT code. The learned potential PET-MAD searched for the face's reconstruction and the film's placing, and DFT relaxed the lowest that it found, with the ceramic's lower half held and the film's outer layers rigid. There is no dipole correction. Each material's crystal and surface energy, and an insulator's band edges, were calculated once beforehand, and aren't among this design's timed runs.", "check_against_measurements": {"summary": "The work of adhesion was compared with published wetting, mostly read at second hand (Samsonov 1980, Xiao 1996, Nicholas 1998, Frage 2002, and others). Nearly all is of liquid drops, whose works were divided by 0.78, the median ratio of the liquids' measured tensions to the calculated surface energies. Only six pairs on these crystals were scored, too few for a verdict. Changes between Ag, Cu, Co and Ni on TiN were 0.89 J/m² off, against 1.68 for predicting none. The one change of substrate was 2.7 J/m² off, against a single doubtful angle for Co on ZrN, so the least change is supported only for a change of metal. On TiN and TiC, Ag, Cu, Co and Sn came out 0.5 to 1.2 J/m² too high. Pairs that reacted in the laboratory or were disputed were left out, though some are allowed here, such as Co on TiC. The angle was not scored, and the height is unchecked. Those six are all on the rock salt structure. Two that were found later, Cu on Mo₂C and Ag on Ti₂SnC, were missed by 0.1 and 0.2 J/m². The second was calculated to wet fully, so its value is just twice silver's surface energy. The other structures are unchecked, as are films of Sb, Bi and compounds.", "properties": {"work of adhesion": {"bar": "missed, with an error in a change of 1.30 J/m² where at most 0.45 was allowed, on 4 independent changes where 8 were needed", "least_change_taken_as_resolved": "1.5 J/m²"}}}, "caution": "Some of these results are doubtful; see the notes after them.", "work_of_adhesion_J_per_m2": 2.37, "work_to_part_J_per_m2": 2.37, "work_to_part_before_sides_relax_J_per_m2": 2.71, "work_to_part_by_PET_MAD_J_per_m2": 2.03, "given_back_as_sides_relax_J_per_m2": {"film": 0.25, "ceramic": 0.1}, "contact_angle_degrees": 24, "metal_surface_energy_J_per_m2": 1.24, "ceramic_surface_energy_mean_of_both_faces_J_per_m2": 3.0, "first_layer_above_highest_ceramic_atom_angstrom": 2.3, "first_layer_to_nearest_ceramic_atom": {"Ag–Ta": {"least_angstrom": 2.7, "mean_angstrom": 2.9, "film_atoms": 14, "film_atoms_near_the_least": 12, "near_means_within_angstrom": 0.35}, "Ag–C": {"least_angstrom": 2.35, "mean_angstrom": 3.08, "film_atoms": 14, "film_atoms_near_the_least": 4, "near_means_within_angstrom": 0.35}}, "in_the_top_angstrom_of_a_cell_of_the_bare_face": "1 C and 2 Ta", "area_angstrom2": 104.6, "film_principal_strains": [0.0379, 0.0007], "angle_as_laid_between_film_shortest_in_plane_bond_and_face_shortest_repeat_degrees": 15.6, "k_mesh": [4, 2, 1], "crystals": ["Ta₂C is indexed in P-3m1, with a = 3.103 Å, c = 4.933 Å, as DFT relaxed it. It started from the Crystallography Open Database's entry 8101059, which PET-MAD relaxed first."], "structure_relaxed_by_PET_MAD": {"cell_angstrom": [[1.551, 5.617, 0.0], [-17.066, 5.617, 0.0], [0.0, 0.0, 27.841]], "elements": ["Ta", "Ta", "Ta", "Ta", "Ta", "Ta", "C", "C", "C", "C", "C", "C", "Ta", "Ta", "Ta", "Ta", "Ta", "Ta", "Ta", "Ta", "Ta", "Ta", "Ta", "Ta", "C", "C", "C", "C", "C", "C", "Ta", "Ta", "Ta", "Ta", "Ta", "Ta", "Ta", "Ta", "Ta", "Ta", "Ta", "Ta", "C", "C", "C", "C", "C", "C", "Ta", "Ta", "Ta", "Ta", "Ta", "Ta", "Ta", "Ta", "Ta", "Ta", "Ta", "Ta", "C", "C", "C", "C", "C", "C", "Ta", "Ta", "Ta", "Ta", "Ta", "Ta", "Ag", "Ag", "Ag", "Ag", "Ag", "Ag", "Ag", "Ag", "Ag", "Ag", "Ag", "Ag", "Ag", "Ag", "Ag", "Ag", "Ag", "Ag", "Ag", "Ag", "Ag", "Ag", "Ag", "Ag", "Ag", "Ag", "Ag", "Ag", "Ag", "Ag", "Ag", "Ag", "Ag", "Ag", "Ag", "Ag", "Ag", "Ag", "Ag", "Ag", "Ag", "Ag", "Ag", "Ag", "Ag", "Ag", "Ag", "Ag", "Ag", "Ag", "Ag", "Ag", "Ag", "Ag", "Ag", "Ag"], "positions_angstrom": [[-12.411, 6.671, 5.564], [-9.308, 6.671, 5.564], [-6.205, 6.671, 5.564], [-3.102, 6.671, 5.564], [-15.514, 6.671, 5.564], [-1.551, 1.054, 5.564], [-13.962, 8.163, 5.5], [-10.86, 8.163, 5.5], [-7.757, 8.163, 5.5], [-6.205, 2.546, 5.5], [0.0, 2.546, 5.5], [-3.103, 2.546, 5.5], [-12.411, 9.642, 5.847], [-10.86, 4.025, 5.847], [-7.757, 4.025, 5.847], [-4.654, 4.025, 5.847], [-15.514, 9.642, 5.847], [-1.551, 4.025, 5.847], [-13.963, 7.942, 7.819], [-10.86, 7.942, 7.819], [-7.757, 7.942, 7.819], [-6.206, 2.325, 7.819], [-0.0, 2.325, 7.819], [-3.103, 2.325, 7.819], [-12.411, 9.474, 7.987], [-10.86, 3.856, 7.987], [-7.757, 3.856, 7.987], [-4.654, 3.856, 7.987], [-15.514, 9.474, 7.987], [-1.551, 3.856, 7.987], [-15.514, 5.385, 8.174], [-12.411, 5.385, 8.174], [-9.308, 5.385, 8.174], [-6.206, 5.385, 8.174], [0.0, 5.385, 8.174], [-3.103, 5.385, 8.174], [-12.411, 9.248, 10.195], [-10.86, 3.625, 10.179], [-7.762, 3.616, 10.183], [-4.66, 3.608, 10.192], [-15.511, 9.247, 10.195], [-1.551, 3.615, 10.194], [-15.51, 5.163, 10.395], [-12.408, 5.161, 10.385], [-9.307, 5.153, 10.379], [-6.206, 5.143, 10.382], [-0.004, 5.15, 10.398], [-3.108, 5.136, 10.395], [-13.959, 6.685, 10.511], [-10.858, 6.68, 10.497], [-7.757, 6.672, 10.49], [-4.656, 6.666, 10.504], [-0.006, 1.057, 10.514], [-3.114, 1.044, 10.517], [-13.945, 10.659, 12.562], [-12.389, 5.018, 12.532], [-9.301, 4.994, 12.533], [-6.222, 4.988, 12.54], [0.001, 4.996, 12.57], [-3.129, 4.96, 12.56], [-13.942, 6.546, 12.731], [-10.839, 6.522, 12.72], [-7.744, 6.499, 12.716], [-4.666, 6.47, 12.735], [-0.006, 0.904, 12.739], [-1.579, 6.468, 12.744], [-12.381, 8.001, 12.888], [-9.267, 7.973, 12.822], [-6.19, 7.968, 12.83], [-4.678, 2.319, 12.874], [-15.517, 8.002, 12.852], [-1.584, 2.336, 12.859], [-28.268, 18.967, 15.587], [-30.263, 20.921, 15.18], [-23.347, 17.621, 15.15], [-25.524, 19.95, 15.359], [-29.119, 16.14, 15.172], [-30.983, 18.17, 15.488], [-15.961, 14.806, 15.18], [-17.75, 17.283, 15.212], [-20.501, 17.738, 15.154], [-24.339, 14.872, 15.14], [-26.23, 17.098, 15.119], [-15.025, 17.566, 15.342], [-18.806, 14.612, 15.176], [-21.576, 14.984, 15.118], [-27.655, 17.258, 17.649], [-29.818, 19.382, 17.764], [-22.642, 16.109, 17.536], [-24.778, 18.14, 17.551], [-26.902, 20.141, 17.742], [-30.542, 16.511, 17.665], [-15.562, 13.033, 17.699], [-17.583, 15.03, 17.626], [-19.745, 16.807, 17.599], [-21.862, 18.91, 17.461], [-25.529, 15.342, 17.631], [-14.763, 15.816, 17.613], [-16.807, 17.842, 17.686], [-20.542, 14.006, 17.533], [-27.185, 15.699, 19.988], [-29.291, 17.705, 19.988], [-22.198, 14.495, 19.988], [-24.304, 16.501, 19.988], [-26.41, 18.508, 19.988], [-28.515, 20.514, 19.988], [-15.106, 11.286, 19.988], [-17.212, 13.292, 19.988], [-19.317, 15.298, 19.988], [-21.423, 17.304, 19.988], [-23.528, 19.31, 19.988], [-14.331, 14.094, 19.988], [-16.436, 16.1, 19.988], [-18.542, 18.106, 19.988], [-28.072, 18.909, 22.341], [-30.177, 20.915, 22.341], [-23.085, 17.705, 22.341], [-25.19, 19.711, 22.341], [-28.847, 16.1, 22.341], [-30.953, 18.106, 22.341], [-15.993, 14.495, 22.341], [-18.098, 16.501, 22.341], [-20.204, 18.508, 22.341], [-23.861, 14.896, 22.341], [-25.966, 16.903, 22.341], [-15.217, 17.304, 22.341], [-18.874, 13.693, 22.341], [-20.98, 15.699, 22.341]]}, "structure_relaxed_by_DFT": {"cell_angstrom": [[1.551, 5.617, 0.0], [-17.066, 5.617, 0.0], [0.0, 0.0, 27.841]], "elements": ["Ta", "Ta", "Ta", "Ta", "Ta", "Ta", "C", "C", "C", "C", "C", "C", "Ta", "Ta", "Ta", "Ta", "Ta", "Ta", "Ta", "Ta", "Ta", "Ta", "Ta", "Ta", "C", "C", "C", "C", "C", "C", "Ta", "Ta", "Ta", "Ta", "Ta", "Ta", "Ta", "Ta", "Ta", "Ta", "Ta", "Ta", "C", "C", "C", "C", "C", "C", "Ta", "Ta", "Ta", "Ta", "Ta", "Ta", "Ta", "Ta", "Ta", "Ta", "Ta", "Ta", "C", "C", "C", "C", "C", "C", "Ta", "Ta", "Ta", "Ta", "Ta", "Ta", "Ag", "Ag", "Ag", "Ag", "Ag", "Ag", "Ag", "Ag", "Ag", "Ag", "Ag", "Ag", "Ag", "Ag", "Ag", "Ag", "Ag", "Ag", "Ag", "Ag", "Ag", "Ag", "Ag", "Ag", "Ag", "Ag", "Ag", "Ag", "Ag", "Ag", "Ag", "Ag", "Ag", "Ag", "Ag", "Ag", "Ag", "Ag", "Ag", "Ag", "Ag", "Ag", "Ag", "Ag", "Ag", "Ag", "Ag", "Ag", "Ag", "Ag", "Ag", "Ag", "Ag", "Ag", "Ag", "Ag"], "positions_angstrom": [[-12.411, 6.671, 5.564], [-9.308, 6.671, 5.564], [-6.205, 6.671, 5.564], [-3.102, 6.671, 5.564], [-15.514, 6.671, 5.564], [-1.551, 1.054, 5.564], [-13.962, 8.163, 5.5], [-10.86, 8.163, 5.5], [-7.757, 8.163, 5.5], [-6.205, 2.546, 5.5], [0.0, 2.546, 5.5], [-3.103, 2.546, 5.5], [-12.411, 9.642, 5.847], [-10.86, 4.025, 5.847], [-7.757, 4.025, 5.847], [-4.654, 4.025, 5.847], [-15.514, 9.642, 5.847], [-1.551, 4.025, 5.847], [-13.963, 7.942, 7.819], [-10.86, 7.942, 7.819], [-7.757, 7.942, 7.819], [-6.206, 2.325, 7.819], [-0.0, 2.325, 7.819], [-3.103, 2.325, 7.819], [-12.411, 9.474, 7.987], [-10.86, 3.856, 7.987], [-7.757, 3.856, 7.987], [-4.654, 3.856, 7.987], [-15.514, 9.474, 7.987], [-1.551, 3.856, 7.987], [-15.514, 5.385, 8.174], [-12.411, 5.385, 8.174], [-9.308, 5.385, 8.174], [-6.206, 5.385, 8.174], [0.0, 5.385, 8.174], [-3.103, 5.385, 8.174], [-12.412, 9.251, 10.174], [-10.862, 3.627, 10.16], [-7.761, 3.617, 10.162], [-4.661, 3.61, 10.165], [-15.512, 9.25, 10.172], [-1.553, 3.617, 10.169], [-15.515, 5.174, 10.366], [-12.412, 5.173, 10.357], [-9.311, 5.162, 10.353], [-6.212, 5.15, 10.356], [-0.007, 5.158, 10.372], [-3.112, 5.146, 10.364], [-13.965, 6.706, 10.496], [-10.863, 6.698, 10.491], [-7.762, 6.686, 10.484], [-4.664, 6.677, 10.491], [-0.012, 1.075, 10.502], [-3.118, 1.057, 10.506], [-13.944, 10.664, 12.525], [-12.395, 5.024, 12.495], [-9.306, 4.996, 12.496], [-6.227, 4.982, 12.502], [0.004, 4.996, 12.537], [-3.131, 4.961, 12.513], [-13.95, 6.547, 12.72], [-10.85, 6.518, 12.723], [-7.756, 6.489, 12.716], [-4.68, 6.459, 12.73], [-0.016, 0.897, 12.738], [-1.588, 6.459, 12.747], [-12.392, 8.012, 12.877], [-9.279, 7.974, 12.825], [-6.204, 7.966, 12.826], [-4.692, 2.322, 12.845], [-15.536, 8.007, 12.84], [-1.604, 2.338, 12.846], [-28.251, 18.963, 15.544], [-30.243, 20.903, 15.113], [-23.317, 17.605, 15.096], [-25.534, 19.977, 15.314], [-29.117, 16.137, 15.115], [-30.948, 18.167, 15.442], [-15.946, 14.811, 15.113], [-17.678, 17.344, 15.113], [-20.465, 17.62, 15.068], [-24.389, 14.884, 15.067], [-26.218, 17.121, 15.077], [-14.961, 17.557, 15.274], [-18.822, 14.715, 15.079], [-21.636, 14.9, 15.045], [-27.649, 17.24, 17.564], [-29.816, 19.382, 17.682], [-22.617, 16.113, 17.452], [-24.759, 18.144, 17.463], [-26.896, 20.139, 17.668], [-30.543, 16.497, 17.582], [-15.557, 13.035, 17.61], [-17.584, 15.019, 17.522], [-19.698, 16.848, 17.53], [-21.822, 18.912, 17.345], [-25.507, 15.345, 17.559], [-14.763, 15.811, 17.525], [-16.796, 17.833, 17.59], [-20.502, 14.049, 17.46], [-27.19, 15.702, 19.867], [-29.295, 17.708, 19.867], [-22.203, 14.498, 19.867], [-24.308, 16.504, 19.867], [-26.414, 18.51, 19.867], [-28.519, 20.517, 19.867], [-15.111, 11.288, 19.867], [-17.216, 13.294, 19.867], [-19.322, 15.301, 19.867], [-21.427, 17.307, 19.867], [-23.533, 19.313, 19.867], [-14.335, 14.097, 19.867], [-16.44, 16.103, 19.867], [-18.546, 18.109, 19.867], [-28.076, 18.912, 22.22], [-30.182, 20.918, 22.22], [-23.09, 17.708, 22.22], [-25.195, 19.714, 22.22], [-28.852, 16.103, 22.22], [-30.957, 18.109, 22.22], [-15.997, 14.498, 22.22], [-18.103, 16.504, 22.22], [-20.208, 18.51, 22.22], [-23.865, 14.899, 22.22], [-25.971, 16.906, 22.22], [-15.222, 17.307, 22.22], [-18.878, 13.696, 22.22], [-20.984, 15.702, 22.22]]}, "notes_on_the_results": {"warnings": ["The first layer's atoms have moved sideways against one another by 0.6 Å in rms, so that layer has turned or rearranged under the rest of the film, and the results are for that structure. In PET-MAD this placing takes 2.03 J/m² to part, against a median of 2.03 for all 16."]}, "run_times": ["search of a film's placings with PET-MAD (128 atoms): 79 s on 16 vCPUs (AMD EPYC).", "r²SCAN+rVV10 relaxation of a slab, 5 runs (56 to 128 atoms): 31 to 499 s each on 16 vCPUs (AMD EPYC, Intel Xeon)."]}